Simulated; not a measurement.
{"formula": "MnHC2O3", "space_group": "P2_1/c", "property": "orbital make-up of the electronic states", "method": {"name": "r²SCAN, with Löwdin's projections of the states", "program": "our DFT code", "known_error": "In our tests on 61 crystals, our DFT code and VASP agreed within 0.05 eV on a centre and 1 point on a share nine times in ten, but another choice of orbitals often changes a share by 10 to 60% of itself, and typically moves a centre by 0.1 eV, or by 0.3 for an early metal's d and 0.7 for a metal's p."}, "notes": ["Our DFT code projects the states on free atoms' orbitals, made orthogonal by Löwdin's method, and our own script averages over energy, so counts and shares are approximate.", "A shell's centre is the mean energy of the middle 80% of its filled states, over all its element's atoms, and its marks are the means around their 10% and 90% points. Its count includes its share of the bonds, so a formally empty shell has one too.", "Energies are from the valence-band top, and states are counted down to −12 eV. A shell may have gaps between its marks, so its centre is a mean and needn't be a level. Weight in a distant band can pull a mark far out, and the centre too.", "The shares of the highest filled and the lowest empty state are means over any states that are degenerate with them. Those within 0.3 eV can differ, since a flatter band nearby can outweigh that state.", "The rest of the states lies in shells that aren't named, such as most elements' outer s, or in no orbital, as between the atoms. Most metals' empty p shells aren't projected on, so their neighbours' counts and shares take in part of that weight.", "The remaining notes are on the crystal's structure and ground state.", "r²SCAN can choose the wrong magnetic order, or give one to a crystal that really has none."], "caution": "Some of these results are doubtful; see the notes after them.", "values": {"filled_shells": {"Mn 3d": {"electrons_per_atom": 5.2, "centre_eV": -2.06, "lower_mark_eV": -5.2, "upper_mark_eV": -0.4}, "H 1s": {"electrons_per_atom": 0.3, "centre_eV": -7.78, "lower_mark_eV": -9.1, "upper_mark_eV": -5.1}, "C 2p": {"electrons_per_atom": 2.2, "centre_eV": -7.34, "lower_mark_eV": -11.0, "upper_mark_eV": -2.3}, "O 2p": {"electrons_per_atom": 4.9, "centre_eV": -5.5, "lower_mark_eV": -9.0, "upper_mark_eV": -2.1}}, "shares_within_0.3_eV_of_the_valence_band_top_percent": {"Mn 3d": 57, "O 2p": 35, "C 2p": 4, "the rest": 3}, "shares_within_0.3_eV_of_the_conduction_band_bottom_percent": {"C 2p": 64, "O 2p": 26, "Mn 3d": 4, "the rest": 5}, "shares_of_the_highest_filled_state_percent": {"Mn 3d": 54, "O 2p": 39, "C 2p": 5, "the rest": 3}, "shares_of_the_lowest_empty_state_percent": {"C 2p": 64, "O 2p": 27, "Mn 3d": 3, "the rest": 6}}, "structure": {"cell": {"a": 3.365, "b": 10.214, "c": 8.686, "beta": 102.14}, "sites": [["Mn", "4e", 0.2025, 0.1159, 0.4202], ["H", "4e", 0.1407, 0.6422, 0.8314], ["C", "4e", 0.3517, 0.082, 0.9451], ["C", "4e", 0.4439, 0.5491, 0.3935], ["O", "4e", 0.1691, 0.1794, 0.8774], ["O", "4e", 0.2198, 0.5971, 0.9316], ["O", "4e", 0.3791, 0.6092, 0.2641]], "relaxed_in": "r²SCAN", "starting_structure": "a measured one from the Crystallography Open Database"}, "ground_state": {"method": "r²SCAN", "program": "our DFT code", "energy_above_hull_meV_per_atom": 245, "magnetic_order": "antiferromagnetic"}, "notes_on_the_results": {"notes": ["What a shell has below the lowest energy that is counted, as in the 2s bands of N, O and F, is left out, so its count can be short. That limit may run through a band here, so the marks and centres of C 2p may depend on it.", "The remaining notes are on the crystal's structure and ground state.", "Without a U, the gap in r²SCAN of a compound with moments on an open d shell can be several times too narrow."]}, "run_times": {"this_property": ["Our DFT code, r²SCAN single point with density of states (56 atoms, 36 k-points, 378-point k-mesh for the density of states, spin-polarised): 4.1 min on 16 vCPUs (AMD EPYC)."]}}